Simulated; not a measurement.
{"formula": "Ti2GeC", "space_group": "P6_3/mmc", "property": "the elastic constants, and the bulk, shear and Young's moduli", "method": {"name": "small strains, starting from the crystal as relaxed in LAK", "program": "VASP 6.6.1", "run_in": "LAK", "as_run": ["VASP strained the relaxed crystal, in LAK."], "in_general": "The cell is strained slightly along each independent direction, its atoms are relaxed, and the elastic constants are read from the stresses, in the ground state's own method and magnetic order. The moduli are Hill's means for a dense polycrystal at 0 K. They say how a perfect crystal gives at first, and nothing of when it yields or breaks. Our DFT code, VASP or ABINIT gives the forces and stresses, and our own scripts fit the constants to them. Outside our DFT code they also relax the atoms, and they correct VASP's stress for its cutoff."}, "notes": ["VASP strained the relaxed crystal, in LAK."], "values": {"bulk_modulus_in_GPa": 161, "shear_modulus_in_GPa": 115, "Young's_modulus_in_GPa": 280}, "structure": {"cell": {"a": 3.103, "c": 13.009}, "sites": [["Ti", "4f", "1/3", "2/3", 0.5891], ["Ge", "2c", "1/3", "2/3", 0.25], ["C", "2a", 0, 0, 0]], "relaxed_in": "LAK", "starting_structure": "a calculated one from the Materials Project"}, "notes_on_the_results": {"notes": ["Elastic constants in GPa (atoms relaxed under strains of about 2%, x along a and y in the plane of a and b): C₁₁ = 299, C₁₂ = 76.9, C₁₃ = 97.4, C₃₃ = 313, C₄₄ = 128.", "A polycrystal, by Hill's mean: bulk modulus 161 GPa, shear modulus 115 GPa, Young's modulus 280 GPa, Poisson's ratio 0.21."]}, "run_times": {"this_calculation": ["The learned potential PET-OMat, finite-difference Hessian to precondition DFT's relaxation, 4 runs (8 atoms): 7 to 8 s each on 4 vCPUs (AMD EPYC), summing to 30 s.", "VASP, LAK relaxation in a fixed cell for the elastic constants, 2 runs (8 atoms, 2,904 k-points, 3 steps): 12 min each on 16 vCPUs (AMD EPYC).", "VASP, LAK relaxation in a fixed cell for the elastic constants, 2 runs (8 atoms, 2,904 k-points): 70 min (3 steps) and 1.8 h (8 steps) on 32 vCPUs.", "Together these used 103 vCPU-hours."]}}